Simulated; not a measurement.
{"material": "amorphous As₅₀Sb₂₀Te₃₀", "nominal_atomic_percent": {"As": 50.0, "Sb": 20.0, "Te": 30.0}, "how_its_cells_were_made": "A learned potential (a NEP) cooled 6 melts of about 100 atoms (starting temperature 1200 K) at 0.7 K/ps, under 0.3 GPa, and another, PET-MAD, annealed them. VASP, in r²SCAN+rVV10 without spin, then relaxed each glass's atoms and volume at 0 K. The melts were cooled under a load, which was chosen to bring six trial glasses near their measured densities. So fast a quench leaves more disorder than a real glass has, and the composition may really crystallise or unmix.", "cell": "Number 1 of 6. One cell's values scatter about the glass's.", "atoms_in_the_cell": {"As": 50, "Sb": 20, "Te": 30}, "structure": {"method": "A learned potential's quench, last relaxed in r²SCAN+rVV10 by our DFT code.", "cubic_cell_side_angstrom": 14.475, "positions_angstrom": {"As": [[8.25, 4.16, 8.67], [4.84, 4.28, 10.13], [13.18, 6.43, 11.01], [2.28, 7.97, 3.37], [2.77, 6.15, 1.71], [6.57, 11.0, 1.19], [11.01, 7.59, 10.55], [6.3, 2.68, 8.96], [2.16, 3.53, 4.17], [6.19, 11.36, 10.79], [5.65, 11.75, 3.33], [10.4, 6.57, 5.14], [4.45, 6.02, 8.34], [8.63, 10.96, 13.32], [11.99, 5.07, 12.76], [9.29, 10.03, 9.86], [7.61, 11.42, 8.74], [3.77, 1.67, 3.72], [1.47, 0.85, 14.08], [8.34, 13.26, 5.19], [2.58, 2.97, 0.23], [12.84, 0.37, 7.82], [7.0, 1.37, 11.02], [4.85, 2.32, 5.89], [0.64, 11.35, 3.62], [6.64, 14.04, 3.54], [9.9, 6.43, 12.52], [10.34, 11.45, 11.58], [11.76, 9.46, 12.08], [3.16, 1.44, 7.42], [1.85, 8.88, 8.9], [7.03, 7.36, 0.28], [4.03, 5.07, 3.54], [0.38, 9.23, 2.38], [12.3, 10.41, 4.7], [12.5, 1.92, 5.86], [11.01, 11.92, 3.12], [5.73, 7.54, 9.92], [12.53, 6.52, 3.9], [7.23, 12.86, 12.48], [12.43, 8.76, 2.84], [7.46, 0.33, 6.91], [13.39, 4.1, 6.8], [11.22, 5.31, 7.18], [5.19, 3.24, 2.31], [2.86, 3.7, 6.58], [10.66, 8.3, 14.0], [6.63, 5.62, 11.22], [7.52, 9.39, 11.63], [0.92, 4.47, 1.34]], "Sb": [[7.36, 10.13, 4.76], [3.29, 0.49, 12.09], [5.01, 8.82, 1.17], [9.49, 2.02, 2.1], [7.9, 6.61, 2.75], [12.74, 6.76, 0.19], [10.5, 0.17, 13.17], [14.45, 10.06, 10.55], [14.19, 2.14, 12.45], [11.2, 1.69, 9.39], [10.64, 8.99, 6.31], [5.11, 6.01, 13.4], [13.38, 12.97, 2.21], [8.84, 13.74, 8.99], [9.25, 2.62, 12.01], [2.27, 14.0, 5.75], [0.7, 9.38, 6.5], [4.29, 9.88, 8.3], [3.57, 12.49, 9.33], [1.28, 10.44, 14.44]], "Te": [[5.77, 7.8, 4.34], [9.71, 2.84, 6.88], [7.33, 3.35, 3.81], [7.21, 5.58, 6.7], [2.45, 12.25, 1.89], [5.4, 2.25, 12.92], [12.8, 7.87, 7.83], [12.69, 14.35, 11.34], [0.42, 8.01, 12.46], [1.6, 1.93, 10.3], [11.23, 12.72, 7.78], [7.98, 14.27, 1.28], [3.4, 10.38, 5.7], [5.35, 13.05, 6.7], [1.2, 6.8, 5.42], [13.11, 11.45, 14.29], [1.05, 12.65, 7.98], [7.73, 7.83, 8.22], [5.1, 12.49, 14.01], [10.64, 14.21, 4.34], [2.05, 6.36, 9.48], [4.32, 8.74, 12.85], [0.06, 0.95, 4.49], [9.0, 9.29, 2.58], [11.05, 5.37, 1.98], [8.48, 3.73, 14.45], [13.16, 3.76, 9.4], [1.77, 11.93, 11.7], [1.42, 4.8, 13.21], [12.09, 1.51, 0.53]]}}, "density": {"method": "The volume that VASP's r²SCAN+rVV10 gave after the learned potential's quench.", "known_error": "It was about 4% under the measured density in 32 chalcogenide glasses and films.", "g_per_cm3": 5.48}, "thermal_conductivity": {"method": "Calculated by the harmonic theory of Allen and Feldman, in r²SCAN+rVV10 without spin, by our plane-wave PAW DFT code. That relaxed the cell's atoms again at its volume, to 0.003 eV/Å, and found its force constants by perturbation theory, at 300 eV and Γ. They were interpolated to 4×4×4 wavevectors, with the long-ranged forces of the Born charges. A mode's diffusivity sums its couplings to the others by the heat flux, and we gave that sum's delta function a Gaussian's standard deviation of 0.34 meV, which is four spacings of the lower half of the modes. The modes have Bose–Einstein statistics, and the structure is frozen at every temperature. Anharmonicity, the long free paths of sound waves, any electrons' heat and a film's interfaces are left out.", "known_error": "It usually reads low, and it failed its check on changes. For about 35 chalcogenide glasses and films at room temperature, it gave a median of about 0.75 of the measured value, and 0.6 to 1.15 for eight in ten. Most bulk selenides read about 0.7, as did Ge₂Sb₂Te₅, the best-measured film, while one laboratory's films and two Te-rich glasses mostly read high. It followed the changes among bulk Ge–Ga–Se glasses, but among like tellurides it did worse than assuming none. Other temperatures are unchecked, and many such glasses soften or crystallise below 600 K.", "at_300_k_w_per_m_k": 0.15, "along_x_y_and_z_at_300_k_w_per_m_k": [0.153, 0.143, 0.153], "by_temperature_w_per_m_k": {"100 K": 0.14, "150 K": 0.146, "200 K": 0.148, "250 K": 0.149, "300 K": 0.15, "400 K": 0.15, "500 K": 0.151, "600 K": 0.151}}, "dielectric_response": {"method": "Perturbation theory in r²SCAN+rVV10 by our DFT code, on one shifted k-point, with the ions' part from the harmonic modes at Γ. One soft mode can dominate that part in a cell.", "known_error": "These weren't checked against measurements, and defect levels in a quenched cell's gap can inflate them. In 99 chalcogenide cells the electronic constant was a median 6% above that of a method in VASP, and the static one 9%. In this cell, the program warned that the k-points may be too few for this response.", "electronic_dielectric_constant": 19.1, "static_dielectric_constant": 35.8, "mean_born_charges_e": {"As": 0.13, "Sb": 2.29, "Te": -1.75}}, "run_times": ["r²SCAN+rVV10 relaxation, perturbation theory with a field and Allen–Feldman sums in our DFT code (100 atoms): 1,093 s on 16 vCPUs (AMD EPYC)."]}